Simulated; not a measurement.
{"formula": "VWCr14", "space_group": "Cmmm", "property": "plasma frequency and Fermi velocity", "method": {"name": "r²SCAN", "program": "The DFT code and BoltzTraP2 26.3.1", "known_error": "In our tests on 28 metals, its plasma frequencies missed the measured ones by 13% in the median and were mostly too high, most of all in the magnets Fe and FeSn, at 1.7 and 2.6 times the measured."}, "notes": ["BoltzTraP2 interpolated the bands from 455 irreducible k-points. The sums over the Fermi surface are at 300 K, without spin–orbit coupling. The plasma frequency is Drude's, unscreened. All electrons are taken to have one mean free path λ, which isn't calculated. Correlations that make electrons heavier are left out.", "These are the figures of the magnetic order that is given, and can change much with that order.", "The remaining notes are on the crystal's structure and ground state.", "r²SCAN puts the magnetic metals Cr, Fe and Co too low in energy beside many of their compounds, so one that has been made can seem unstable, most of all where that element is among its competing phases.", "The magnetic orders were compared without spin–orbit coupling, which is strong on W, and can change which is lowest.", "r²SCAN can give a metal moments that are too large, or that the real one lacks, and can choose the wrong order.", "r²SCAN's large moments on Cr made several metals' volumes over 5% too large in our tests."], "values": {"plasma_frequency_eV": 3.44, "rms_fermi_velocity_1e5_m_per_s": 5.22, "resistivity_times_mean_free_path_1e-16_ohm_m2": 23.1, "lowest_plasma_frequency_eV": 3.19, "highest_plasma_frequency_eV": 3.73, "resistivity_times_mean_free_path_along_best_axis_1e-16_ohm_m2": 19.3, "resistivity_times_mean_free_path_along_worst_axis_1e-16_ohm_m2": 27.5, "spin_polarisation_of_current_percent": -2}, "structure": {"cell": {"a": 5.937, "b": 8.405, "c": 8.406}, "sites": [["V", "2a", 0, 0, 0], ["W", "2b", 0.5, 0, 0], ["Cr", "2c", 0.5, 0, 0.5], ["Cr", "2d", 0, 0, 0.5], ["Cr", "4e", 0.25, 0.25, 0], ["Cr", "4f", 0.25, 0.25, 0.5], ["Cr", "8n", 0, 0.2492, 0.2527], ["Cr", "8o", 0.2492, 0, 0.2511]], "relaxed_in": "r²SCAN", "starting_structure": "a calculated one from the Alexandria database"}, "ground_state": {"method": "r²SCAN", "program": "dft", "energy_above_hull_meV_per_atom": 44, "magnetic_order": "ferrimagnetic"}, "notes_on_the_results": {"notes": ["The plasma frequency is 3.73 eV along a, 3.38 along b and 3.19 along c, with a root mean square of 3.44.", "The resistivity times λ is 19.3 × 10⁻¹⁶ Ω m² along a, 24.1 along b and 27.5 along c, with a harmonic mean of 23.1.", "The mean plasma frequency is 2.41 eV for the majority spin and 2.46 eV for the minority spin, which add in squares. In these sums the two spins have 0.08 and 0.14 states per eV and atom, with root-mean-square velocities of 6.20 and 4.62 × 10⁵ m/s. With one relaxation time, the current's spin polarisation is 2%, in favour of the minority spin."]}, "run_times": {"this_property": ["r²SCAN single point with band energies, 6 runs (16 atoms, 968 k-points, spin-polarised): from 44 s (bands at 180 k-points) to 1.7 min (bands at 320 k-points) on 16 vCPUs (AMD EPYC), summing to 6.9 min.", "BoltzTraP2, band interpolation and Boltzmann transport, 3 runs (16 atoms): from 6 s (20 bands, 180 irreducible k-points) to 9 s (21 bands, 455 irreducible k-points) on 4 vCPUs (AMD EPYC), summing to 22 s.", "Together these used 1.9 vCPU-hours."]}}